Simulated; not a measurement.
{"formula": "CrNi3Pt", "space_group": "C2/m", "property": "electric field gradients and quadrupole couplings", "method": {"name": "r²SCAN", "program": "our DFT code", "known_error": "These runs use our DFT code's usual PAW data, as the ground state did."}, "notes": ["The gradients are for atoms at rest. Vzz is the tensor's principal value of largest size. A coupling is the size of eQVzz/h, for the isotope's tabulated quadrupole moment Q (Stone, IAEA, INDC(NDS)-0833, 2021). A site's number counts its element's sites in the structure's order.", "Spin–orbit coupling is left out, which can move the gradients at and beside Pt. In our tests it moved some heavy elements' by next to nothing, and Bi's in Bi₂Se₃ by over half.", "We haven't compared a gradient at Pt with measurement, so the known error doesn't cover it.", "The remaining notes are on the crystal's structure and ground state.", "r²SCAN puts the magnetic metals Cr, Fe and Co too low in energy beside many of their compounds, so one that has been made can seem unstable, most of all where that element is among its competing phases.", "r²SCAN can give a metal moments that are too large, or that the real one lacks, and can choose the wrong order."], "caution": "Some of these results are doubtful; see the notes after them.", "values": {"sites": {"Cr": {"Vzz_1e21_V_per_m2": -0.64, "asymmetry": 0.18, "isotope": "53Cr", "quadrupole_coupling_size_MHz": 2.33, "highest_NQR_line_MHz": 1.17}, "Ni1": {"Vzz_1e21_V_per_m2": -1.97, "asymmetry": 0.09, "isotope": "61Ni", "quadrupole_coupling_size_MHz": 7.71, "highest_NQR_line_MHz": 3.86}, "Ni2": {"Vzz_1e21_V_per_m2": 2.63, "asymmetry": 0.5, "isotope": "61Ni", "quadrupole_coupling_size_MHz": 10.3, "highest_NQR_line_MHz": 5.35}, "Ni3": {"Vzz_1e21_V_per_m2": 2.85, "asymmetry": 0.01, "isotope": "61Ni", "quadrupole_coupling_size_MHz": 11.1, "highest_NQR_line_MHz": 5.57}, "Pt": {"Vzz_1e21_V_per_m2": -5.7, "asymmetry": 0.95}}}, "structure": {"cell": {"a": 13.248, "b": 3.611, "c": 5.164, "beta": 101.21}, "sites": [["Cr", "4i", 0.0006, 0, 0.264], ["Ni", "4i", 0.2021, 0, 0.8394], ["Ni", "4i", 0.206, 0, 0.3608], ["Ni", "4i", 0.3959, 0, 0.4486], ["Pt", "4i", 0.3945, 0, 0.9475]], "relaxed_in": "r²SCAN", "starting_structure": "a calculated one from the Alexandria database"}, "ground_state": {"method": "r²SCAN", "program": "our DFT code", "energy_above_hull_meV_per_atom": 104, "magnetic_order": "ferrimagnetic"}, "notes_on_the_results": {"notes": ["By Löwdin's projections in our DFT code, Pt's d orbitals hold 9.01 electrons, and dxy + dx²−y² − (dxz + dyz)/2 − dz² is 0.00, with z along the axis of Vzz. These counts move charge from anions to cations, so they compare only between sites with like neighbours, and to about 0.03 electron. A positive imbalance makes Vzz more positive, but uneven p orbitals, which aren't counted, often outweigh it.", "The gradient at Pt is what is left of large parts that cancel.", "The gradient at Ni1, Ni2 and Ni3 is less sure than the known error says. In our repeats of gradients over 0.3 × 10²¹ V/m² that passed our other checks, our DFT code's and VASP's sizes differed by over a quarter at 17 of 48 sites of Ni, against 4% of the sites of most other elements.", "At Cr, Ni1, Ni2 and Ni3, a coarser mesh of k-points may change the gradient by up to a quarter, or by 0.04 × 10²¹ V/m² where it is small.", "The gradients are those of the magnetic state, whose order, uneven filling of the orbitals or slight distortion can give a site a gradient or an asymmetry that the structure's symmetry forbids. Where it makes a site's atoms differ, the largest is given. Vzz runs from −5.70 to +3.94 at Pt, from −0.64 to −0.34 at Cr, from −1.97 to +1.88 at Ni1, from +1.24 to +2.63 at Ni2 and from +2.69 to +2.85 at Ni3. An NQR line leaves out the hyperfine field of that order, which would split it.", "Where the asymmetry is near 1, Vzz's sign and axis say little.", "The remaining notes are on the crystal's structure and ground state.", "In its magnetic order, a distortion shifts atoms by up to 0.02 Å, which is averaged out in the structure that is given."]}, "run_times": {"this_property": ["Our DFT code, r²SCAN single point with electric field gradients (10 atoms, 3,600 k-points, spin-polarised): 8.6 min on 16 vCPUs (Intel Xeon).", "Our DFT code, r²SCAN single point with electric field gradients on a coarser k-mesh as a check (10 atoms, 1,600 k-points, spin-polarised): 6.1 min on 16 vCPUs (Intel Xeon).", "Our DFT code, r²SCAN single point (10 atoms, 756 k-points, spin-polarised): 6.0 min on 16 vCPUs (Intel Xeon).", "Together these used 5.5 vCPU-hours."]}}